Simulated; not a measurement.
{"series": "addition to dangling bonds, as the reaction changes (crystal: 4H-SiC; face: (000-1) with bilayer steps; cover of the other sites: H; at two neighbouring atoms of a step's edge (bare Si and bare Si))", "what_changes": "the reaction", "about": "These values are gathered from the members' own records, and the series may have further members that aren't given here. A pair of members is compared in the methods that have both. The methods disagree on it if two put it in opposite orders, each by more than any stated margin, and it's otherwise too close to tell if one is within that margin. Signs are counted likewise. A percentage is null where the mean size is within the margin. Agreement between methods doesn't show that they're right.", "quantities": [{"quantity": "the barrier from the lowest earlier minimum on the surface to the saddle, in eV", "methods_and_checks": ["Plane-wave PAW DFT on slabs in the DFT code, with no zero-point terms. A learned potential proposed the structures, r²SCAN+rVV10 converged them, and any other method is a single point on those. This sort of step missed our check against measurements. Against the measured activation energy of acetylene's sticking on Si(001), with zero-point terms added and the lowest of our mechanisms, r²SCAN+rVV10 was 0.50 eV too low (311% of its size). On the same structures the error was 0.48 eV (302%) in HSE06-D3(BJ), 0.41 eV (255%) in rev-vdW-DF2, 0.01 eV (6%) in RPBE. An apparent activation energy of sticking is only a rough measure of the saddle's energy from the gas. RPBE has no dispersion term, so can put a state that dispersion binds, as it does a large adsorbed molecule, far too high. The methods' agreement is therefore also counted without it."], "members": [{"member": "C₂H₂(g) → C₂H₂*", "note": "Its own record lists a doubt. Its barrier counts from a state that already has one of the new bonds, so its saddle is only the later part's.", "r²SCAN+rVV10": 0.16, "HSE06-D3(BJ)": 0.14, "rev-vdW-DF2": 0.09, "RPBE": 0.13, "ωB97M-V": 0.2}, {"member": "C₂H₄(g) → C₂H₄*", "note": "No path was found."}, {"member": "N₂(g) → N₂*", "note": "Its own record lists a doubt.", "r²SCAN+rVV10": 0.16, "HSE06-D3(BJ)": 0.23, "rev-vdW-DF2": 0.13, "RPBE": 0.31, "ωB97M-V": 0.36}, {"member": "SiCl₂(g) → SiCl₂*", "note": "A path with no barrier was found."}, {"member": "SiHCl(g) → SiHCl*", "note": "No saddle was found, and the barrier is unknown."}, {"member": "SiH₂(g) → SiH₂*", "note": "Its own record lists a doubt. Its barrier counts from a state that already has one of the new bonds, so its saddle is only the later part's. Its saddle is very loose, or another motion's.", "r²SCAN+rVV10": 0.02, "HSE06-D3(BJ)": 0.02, "rev-vdW-DF2": 0.03, "RPBE": 0.02, "ωB97M-V": 0.03}], "agreement": {"margin": 0.03, "all methods but RPBE": {"on_each_member's_sign": {"agree": 2, "disagree": 0, "too_close_to_tell": 1}, "on_each_pair's_order": {"agree": 2, "disagree": 0, "too_close_to_tell": 1}}, "all methods": {"on_each_member's_sign": {"agree": 2, "disagree": 0, "too_close_to_tell": 1}, "on_each_pair's_order": {"agree": 2, "disagree": 0, "too_close_to_tell": 1}}, "HSE06-D3(BJ) against r²SCAN+rVV10": {"on_each_member's_sign": {"agree": 2, "disagree": 0, "too_close_to_tell": 1}, "on_each_pair's_order": {"agree": 2, "disagree": 0, "too_close_to_tell": 1}, "mean_difference": 0.0167, "mean_absolute_difference_as_percent_of_the_mean_size": 26.5, "mean_absolute_difference_in_changes_between_members_as_percent_of_their_mean_size": 64.3}, "rev-vdW-DF2 against r²SCAN+rVV10": {"on_each_member's_sign": {"agree": 2, "disagree": 0, "too_close_to_tell": 1}, "on_each_pair's_order": {"agree": 2, "disagree": 0, "too_close_to_tell": 1}, "mean_difference": -0.03, "mean_absolute_difference_as_percent_of_the_mean_size": 32.4, "mean_absolute_difference_in_changes_between_members_as_percent_of_their_mean_size": 57.1}, "ωB97M-V against r²SCAN+rVV10": {"on_each_member's_sign": {"agree": 2, "disagree": 0, "too_close_to_tell": 1}, "on_each_pair's_order": {"agree": 2, "disagree": 0, "too_close_to_tell": 1}, "mean_difference": 0.0833, "mean_absolute_difference_as_percent_of_the_mean_size": 73.5, "mean_absolute_difference_in_changes_between_members_as_percent_of_their_mean_size": 135.7}, "RPBE against r²SCAN+rVV10": {"on_each_member's_sign": {"agree": 2, "disagree": 0, "too_close_to_tell": 1}, "on_each_pair's_order": {"agree": 2, "disagree": 0, "too_close_to_tell": 1}, "mean_difference": 0.04, "mean_absolute_difference_as_percent_of_the_mean_size": 52.9, "mean_absolute_difference_in_changes_between_members_as_percent_of_their_mean_size": 128.6}}}, {"quantity": "the largest rise on the whole way from the reactants to the products, any desorption included, in eV", "methods_and_checks": ["Plane-wave PAW DFT on slabs in the DFT code, with no zero-point terms. A learned potential proposed the structures, r²SCAN+rVV10 converged them, and any other method is a single point on those. This sort of step missed our check against measurements. Against the measured activation energy of acetylene's sticking on Si(001), with zero-point terms added and the lowest of our mechanisms, r²SCAN+rVV10 was 0.50 eV too low (311% of its size). On the same structures the error was 0.48 eV (302%) in HSE06-D3(BJ), 0.41 eV (255%) in rev-vdW-DF2, 0.01 eV (6%) in RPBE. An apparent activation energy of sticking is only a rough measure of the saddle's energy from the gas. RPBE has no dispersion term, so can put a state that dispersion binds, as it does a large adsorbed molecule, far too high. The methods' agreement is therefore also counted without it."], "members": [{"member": "C₂H₂(g) → C₂H₂*", "note": "Its own record lists a doubt. Its barrier counts from a state that already has one of the new bonds, so its saddle is only the later part's.", "r²SCAN+rVV10": 0.16, "HSE06-D3(BJ)": 0.14, "rev-vdW-DF2": 0.09, "RPBE": 0.17, "ωB97M-V": 0.2}, {"member": "C₂H₄(g) → C₂H₄*", "note": "No path was found."}, {"member": "N₂(g) → N₂*", "note": "Its own record lists a doubt.", "r²SCAN+rVV10": 0.16, "HSE06-D3(BJ)": 0.23, "rev-vdW-DF2": 0.13, "RPBE": 0.35, "ωB97M-V": 0.36}, {"member": "SiCl₂(g) → SiCl₂*", "note": "No saddle was found. Its own record lists a doubt.", "r²SCAN+rVV10": 0.0}, {"member": "SiHCl(g) → SiHCl*", "note": "No saddle was found, and the barrier is unknown."}, {"member": "SiH₂(g) → SiH₂*", "note": "Its own record lists a doubt. Its barrier counts from a state that already has one of the new bonds, so its saddle is only the later part's. Its saddle is very loose, or another motion's.", "r²SCAN+rVV10": 0.02, "HSE06-D3(BJ)": 0.02, "rev-vdW-DF2": 0.03, "RPBE": 0.02, "ωB97M-V": 0.03}], "agreement": {"margin": 0.03, "all methods but RPBE": {"on_each_member's_sign": {"agree": 2, "disagree": 0, "too_close_to_tell": 1}, "on_each_pair's_order": {"agree": 2, "disagree": 0, "too_close_to_tell": 1}}, "all methods": {"on_each_member's_sign": {"agree": 2, "disagree": 0, "too_close_to_tell": 1}, "on_each_pair's_order": {"agree": 2, "disagree": 0, "too_close_to_tell": 1}}, "HSE06-D3(BJ) against r²SCAN+rVV10": {"on_each_member's_sign": {"agree": 2, "disagree": 0, "too_close_to_tell": 1}, "on_each_pair's_order": {"agree": 2, "disagree": 0, "too_close_to_tell": 1}, "mean_difference": 0.0167, "mean_absolute_difference_as_percent_of_the_mean_size": 26.5, "mean_absolute_difference_in_changes_between_members_as_percent_of_their_mean_size": 64.3}, "rev-vdW-DF2 against r²SCAN+rVV10": {"on_each_member's_sign": {"agree": 2, "disagree": 0, "too_close_to_tell": 1}, "on_each_pair's_order": {"agree": 2, "disagree": 0, "too_close_to_tell": 1}, "mean_difference": -0.03, "mean_absolute_difference_as_percent_of_the_mean_size": 32.4, "mean_absolute_difference_in_changes_between_members_as_percent_of_their_mean_size": 57.1}, "ωB97M-V against r²SCAN+rVV10": {"on_each_member's_sign": {"agree": 2, "disagree": 0, "too_close_to_tell": 1}, "on_each_pair's_order": {"agree": 2, "disagree": 0, "too_close_to_tell": 1}, "mean_difference": 0.0833, "mean_absolute_difference_as_percent_of_the_mean_size": 73.5, "mean_absolute_difference_in_changes_between_members_as_percent_of_their_mean_size": 135.7}, "RPBE against r²SCAN+rVV10": {"on_each_member's_sign": {"agree": 2, "disagree": 0, "too_close_to_tell": 1}, "on_each_pair's_order": {"agree": 2, "disagree": 0, "too_close_to_tell": 1}, "mean_difference": 0.0667, "mean_absolute_difference_as_percent_of_the_mean_size": 58.8, "mean_absolute_difference_in_changes_between_members_as_percent_of_their_mean_size": 135.7}}}, {"quantity": "the saddle's energy from the gas, in eV", "methods_and_checks": ["Plane-wave PAW DFT on slabs in the DFT code, with no zero-point terms. A learned potential proposed the structures, r²SCAN+rVV10 converged them, and any other method is a single point on those. This sort of step missed our check against measurements. Against the measured activation energy of acetylene's sticking on Si(001), with zero-point terms added and the lowest of our mechanisms, r²SCAN+rVV10 was 0.50 eV too low (311% of its size). On the same structures the error was 0.48 eV (302%) in HSE06-D3(BJ), 0.41 eV (255%) in rev-vdW-DF2, 0.01 eV (6%) in RPBE. An apparent activation energy of sticking is only a rough measure of the saddle's energy from the gas. RPBE has no dispersion term, so can put a state that dispersion binds, as it does a large adsorbed molecule, far too high. The methods' agreement is therefore also counted without it."], "members": [{"member": "C₂H₂(g) → C₂H₂*", "note": "Its own record lists a doubt. Its barrier counts from a state that already has one of the new bonds, so its saddle is only the later part's. The program warned of one of its states in RPBE.", "r²SCAN+rVV10": -0.15, "HSE06-D3(BJ)": -0.18, "rev-vdW-DF2": -0.17, "RPBE": 0.17, "ωB97M-V": -0.09}, {"member": "C₂H₄(g) → C₂H₄*", "note": "No path was found."}, {"member": "N₂(g) → N₂*", "note": "Its own record lists a doubt. The program warned of one of its states in RPBE.", "r²SCAN+rVV10": 0.04, "HSE06-D3(BJ)": 0.08, "rev-vdW-DF2": 0.0, "RPBE": 0.35, "ωB97M-V": 0.24}, {"member": "SiCl₂(g) → SiCl₂*", "note": "A path with no barrier was found."}, {"member": "SiHCl(g) → SiHCl*", "note": "No saddle was found, and the barrier is unknown."}, {"member": "SiH₂(g) → SiH₂*", "note": "Its own record lists a doubt. Its barrier counts from a state that already has one of the new bonds, so its saddle is only the later part's. Its saddle is very loose, or another motion's. The program warned of one of its states in RPBE.", "r²SCAN+rVV10": -2.75, "HSE06-D3(BJ)": -2.91, "rev-vdW-DF2": -2.5, "RPBE": -2.06, "ωB97M-V": -2.51}], "agreement": {"margin": 0.03, "all methods but RPBE": {"on_each_member's_sign": {"agree": 2, "disagree": 0, "too_close_to_tell": 1}, "on_each_pair's_order": {"agree": 3, "disagree": 0}}, "all methods": {"on_each_member's_sign": {"agree": 1, "disagree": 1, "too_close_to_tell": 1}, "on_each_pair's_order": {"agree": 3, "disagree": 0}}, "HSE06-D3(BJ) against r²SCAN+rVV10": {"on_each_member's_sign": {"agree": 3, "disagree": 0}, "on_each_pair's_order": {"agree": 3, "disagree": 0}, "mean_difference": -0.05, "mean_absolute_difference_as_percent_of_the_mean_size": 7.8, "mean_absolute_difference_in_changes_between_members_as_percent_of_their_mean_size": 7.2}, "rev-vdW-DF2 against r²SCAN+rVV10": {"on_each_member's_sign": {"agree": 2, "disagree": 0, "too_close_to_tell": 1}, "on_each_pair's_order": {"agree": 3, "disagree": 0}, "mean_difference": 0.0633, "mean_absolute_difference_as_percent_of_the_mean_size": 10.5, "mean_absolute_difference_in_changes_between_members_as_percent_of_their_mean_size": 10.4}, "ωB97M-V against r²SCAN+rVV10": {"on_each_member's_sign": {"agree": 3, "disagree": 0}, "on_each_pair's_order": {"agree": 3, "disagree": 0}, "mean_difference": 0.167, "mean_absolute_difference_as_percent_of_the_mean_size": 17.0, "mean_absolute_difference_in_changes_between_members_as_percent_of_their_mean_size": 6.5}, "RPBE against r²SCAN+rVV10": {"on_each_member's_sign": {"agree": 2, "disagree": 1}, "on_each_pair's_order": {"agree": 3, "disagree": 0}, "mean_difference": 0.44, "mean_absolute_difference_as_percent_of_the_mean_size": 44.9, "mean_absolute_difference_in_changes_between_members_as_percent_of_their_mean_size": 13.6}}}, {"quantity": "the adsorption energy, in eV", "methods_and_checks": ["Plane-wave PAW DFT on slabs in the DFT code, with no zero-point terms. A learned potential proposed the structures, r²SCAN+rVV10 converged them, and any other method is a single point on those. This sort of step missed our check against measurements. Against the measured activation energy of acetylene's sticking on Si(001), with zero-point terms added and the lowest of our mechanisms, r²SCAN+rVV10 was 0.50 eV too low (311% of its size). On the same structures the error was 0.48 eV (302%) in HSE06-D3(BJ), 0.41 eV (255%) in rev-vdW-DF2, 0.01 eV (6%) in RPBE. An apparent activation energy of sticking is only a rough measure of the saddle's energy from the gas. RPBE has no dispersion term, so can put a state that dispersion binds, as it does a large adsorbed molecule, far too high. The methods' agreement is therefore also counted without it."], "members": [{"member": "C₂H₂(g) → C₂H₂*", "note": "Its own record lists a doubt. Its barrier counts from a state that already has one of the new bonds, so its saddle is only the later part's. The program warned of one of its states in rev-vdW-DF2 and RPBE.", "r²SCAN+rVV10": -0.17, "HSE06-D3(BJ)": -0.2, "rev-vdW-DF2": -0.16, "RPBE": 0.03, "ωB97M-V": -0.17}, {"member": "N₂(g) → N₂*", "note": "Its own record lists a doubt. The program warned of one of its states in RPBE.", "r²SCAN+rVV10": -0.12, "HSE06-D3(BJ)": -0.15, "rev-vdW-DF2": -0.12, "RPBE": 0.04, "ωB97M-V": -0.12}, {"member": "SiHCl(g) → SiHCl*", "note": "The gas was only found bound by one of the step's own new bonds."}, {"member": "SiH₂(g) → SiH₂*", "note": "The gas was only found bound by one of the step's own new bonds."}], "agreement": {"margin": 0.03, "all methods but RPBE": {"on_each_member's_sign": {"agree": 2, "disagree": 0}, "on_each_pair's_order": {"agree": 1, "disagree": 0}}, "all methods": {"on_each_member's_sign": {"agree": 0, "disagree": 1, "too_close_to_tell": 1}, "on_each_pair's_order": {"agree": 0, "disagree": 0, "too_close_to_tell": 1}}, "HSE06-D3(BJ) against r²SCAN+rVV10": {"on_each_member's_sign": {"agree": 2, "disagree": 0}, "on_each_pair's_order": {"agree": 1, "disagree": 0}, "mean_difference": -0.03, "mean_absolute_difference_as_percent_of_the_mean_size": 20.7, "mean_absolute_difference_in_changes_between_members_as_percent_of_their_mean_size": 0.0}, "rev-vdW-DF2 against r²SCAN+rVV10": {"on_each_member's_sign": {"agree": 2, "disagree": 0}, "on_each_pair's_order": {"agree": 1, "disagree": 0}, "mean_difference": 0.005, "mean_absolute_difference_as_percent_of_the_mean_size": 3.4, "mean_absolute_difference_in_changes_between_members_as_percent_of_their_mean_size": 20.0}, "ωB97M-V against r²SCAN+rVV10": {"on_each_member's_sign": {"agree": 2, "disagree": 0}, "on_each_pair's_order": {"agree": 1, "disagree": 0}, "mean_difference": 0.0, "mean_absolute_difference_as_percent_of_the_mean_size": 0.0, "mean_absolute_difference_in_changes_between_members_as_percent_of_their_mean_size": 0.0}, "RPBE against r²SCAN+rVV10": {"on_each_member's_sign": {"agree": 0, "disagree": 1, "too_close_to_tell": 1}, "on_each_pair's_order": {"agree": 0, "disagree": 0, "too_close_to_tell": 1}, "mean_difference": 0.18, "mean_absolute_difference_as_percent_of_the_mean_size": 124.1, "mean_absolute_difference_in_changes_between_members_as_percent_of_their_mean_size": 80.0}}}, {"quantity": "the reaction energy, in eV", "methods_and_checks": ["Plane-wave PAW DFT on slabs in the DFT code, with no zero-point terms. A learned potential proposed the structures, r²SCAN+rVV10 converged them, and any other method is a single point on those. This sort of step missed our check against measurements. Against the measured activation energy of acetylene's sticking on Si(001), with zero-point terms added and the lowest of our mechanisms, r²SCAN+rVV10 was 0.50 eV too low (311% of its size). On the same structures the error was 0.48 eV (302%) in HSE06-D3(BJ), 0.41 eV (255%) in rev-vdW-DF2, 0.01 eV (6%) in RPBE. An apparent activation energy of sticking is only a rough measure of the saddle's energy from the gas. RPBE has no dispersion term, so can put a state that dispersion binds, as it does a large adsorbed molecule, far too high. The methods' agreement is therefore also counted without it."], "members": [{"member": "C₂H₂(g) → C₂H₂*", "note": "Its own record lists a doubt. Its barrier counts from a state that already has one of the new bonds, so its saddle is only the later part's. The program warned of one of its states in RPBE.", "r²SCAN+rVV10": -4.04, "HSE06-D3(BJ)": -4.34, "rev-vdW-DF2": -3.98, "RPBE": -3.32, "ωB97M-V": -4.41}, {"member": "C₂H₄(g) → C₂H₄*", "note": "Its own record lists a doubt. The program warned of one of its states in RPBE.", "r²SCAN+rVV10": -3.51, "HSE06-D3(BJ)": -3.77, "rev-vdW-DF2": -3.43, "RPBE": -2.64, "ωB97M-V": -3.98}, {"member": "N₂(g) → N₂*", "note": "Its own record lists a doubt. The program warned of one of its states in RPBE.", "r²SCAN+rVV10": -0.5, "HSE06-D3(BJ)": -0.62, "rev-vdW-DF2": -0.66, "RPBE": -0.03, "ωB97M-V": -0.67}, {"member": "SiCl₂(g) → SiCl₂*", "note": "Its own record lists a doubt. The program warned of one of its states in RPBE.", "r²SCAN+rVV10": -3.41, "HSE06-D3(BJ)": -3.78, "rev-vdW-DF2": -3.25, "RPBE": -2.51, "ωB97M-V": -3.53}, {"member": "SiH₂(g) → SiH₂*", "note": "Its own record lists a doubt. Its barrier counts from a state that already has one of the new bonds, so its saddle is only the later part's. The program warned of one of its states in RPBE.", "r²SCAN+rVV10": -4.25, "HSE06-D3(BJ)": -4.54, "rev-vdW-DF2": -4.13, "RPBE": -3.64, "ωB97M-V": -4.33}], "agreement": {"margin": 0.03, "all methods but RPBE": {"on_each_member's_sign": {"agree": 5, "disagree": 0}, "on_each_pair's_order": {"agree": 8, "disagree": 1, "too_close_to_tell": 1}}, "all methods": {"on_each_member's_sign": {"agree": 4, "disagree": 0, "too_close_to_tell": 1}, "on_each_pair's_order": {"agree": 8, "disagree": 1, "too_close_to_tell": 1}}, "HSE06-D3(BJ) against r²SCAN+rVV10": {"on_each_member's_sign": {"agree": 5, "disagree": 0}, "on_each_pair's_order": {"agree": 9, "disagree": 0, "too_close_to_tell": 1}, "mean_difference": -0.268, "mean_absolute_difference_as_percent_of_the_mean_size": 8.5, "mean_absolute_difference_in_changes_between_members_as_percent_of_their_mean_size": 6.6}, "rev-vdW-DF2 against r²SCAN+rVV10": {"on_each_member's_sign": {"agree": 5, "disagree": 0}, "on_each_pair's_order": {"agree": 10, "disagree": 0}, "mean_difference": 0.052, "mean_absolute_difference_as_percent_of_the_mean_size": 3.7, "mean_absolute_difference_in_changes_between_members_as_percent_of_their_mean_size": 8.6}, "ωB97M-V against r²SCAN+rVV10": {"on_each_member's_sign": {"agree": 5, "disagree": 0}, "on_each_pair's_order": {"agree": 9, "disagree": 1}, "mean_difference": -0.242, "mean_absolute_difference_as_percent_of_the_mean_size": 7.7, "mean_absolute_difference_in_changes_between_members_as_percent_of_their_mean_size": 12.7}, "RPBE against r²SCAN+rVV10": {"on_each_member's_sign": {"agree": 4, "disagree": 0, "too_close_to_tell": 1}, "on_each_pair's_order": {"agree": 10, "disagree": 0}, "mean_difference": 0.714, "mean_absolute_difference_as_percent_of_the_mean_size": 22.7, "mean_absolute_difference_in_changes_between_members_as_percent_of_their_mean_size": 13.8}}}]}